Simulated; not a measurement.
{"material": "A free film of antipolar orthorhombic (Pbca) ZrO2 with (100) faces, 6 layers of cations thick, in a 1×2 cell, at its crystal's own lattice, bare", "series": ["A free film of antipolar orthorhombic (Pbca) ZrO2 with (100) faces, 6 layers of cations thick, at its crystal's own lattice, bare. What changes is the cell, in which a larger one allows more reconstructions.", "A free film of a compound in the phase antipolar orthorhombic (Pbca) with (100) faces, 6 layers of cations thick, in a 1×2 cell, at its crystal's own lattice, bare. What changes is the compound."], "method": "Plane-wave PAW DFT in VASP 6.6.1, with static nuclei and a 600 eV cutoff, on a neutral periodic film of Zr24O48 with 14 Å of vacuum and a dipole correction. It was cut from the crystal's r²SCAN+rVV10 structure (indexed on a cell of 10.068, 5.263 and 5.085 Å at 90.0°, 90.0° and 90.0°), with a face of 5.085 × 10.525 Å at 90.0°. Energies are on a 2×1 k-mesh that is shifted off Γ. Levels are on a 2×1 one with Γ, which can miss a band's edge, and so are HSE06's energies, as differences from r²SCAN+rVV10's. One-shot HSE06 is HSE06's energy and levels on r²SCAN+rVV10's orbitals, without self-consistency. There is no vibrational energy, substrate or electrode. The learned potential PET-MAD, with an electrostatic term of ours, relaxed 292 arrangements of a face on 1 cut between the layers of cations, with the inside held, and then 38 whole films. It also relaxed 14 starts made from the forms that like films take at another thickness or strain, in a smaller cell or in a like compound. This film comes from such a start. With steps from PET-MAD, r²SCAN+rVV10 relaxed 10 structures, and this is the lowest that keeps the phase. The others ended +0.05, +0.10, +0.21, +0.48, +0.53, +0.59, -1.20, -1.34 and -1.59 eV from it. No larger cell was searched, and no other phase unless this film or a like one fell into it. Every atom was free, with no symmetry. The other functionals' values are single points on that structure and on its crystal's. By our own marks, a film keeps its phase if at most a twentieth of its middle layers' bonds break, as few are new, and as vectors they lie within 0.35 Å of the crystal's on average. A bond that moves by over 1.2 Å counts as broken.", "known_errors": ["r²SCAN+rVV10's bare surface energies, as means over Wulff shapes, against 17 measured on oxides, nearly all by calorimetry on powders: 28% off on average (our mark is 25%), and 7 are too large in size; the changes between them are 79% off (mark 50%), and 37 of 49 go the right way. This missed our marks. The measurements disagree too: monoclinic ZrO2 has 3.45 J/m² by its heat of solution (Radha et al., 2009), and 1.93 by that of adsorbing water (Drazin and Castro, 2015).", "r²SCAN+rVV10's shifts of the outer atoms, against 18 from diffraction on TiO2, Al2O3, MgO and ZnO: 64% off on average (our mark is 40%), and 12 are too large in size; 16 of 18 have the right sign. This missed our marks.", "The crystals' ionisation energies in HSE06, one-shot or self-consistent, against 9 from photoemission on oxides and GaN: 7% off on average (our mark is 10%), and 3 are too large in size; the changes between them are 71% off (mark 50%), and 24 of 27 go the right way. This missed our marks.", "A search with twice the effort, from another seed, found a lower form, by over 0.02 J/m², in 0 of 40 bare films that keep their phase. The largest gain was 0.00 J/m², or 0% of their mean surface energy.", "The records give the forms so found, but a film with no such start may have missed as much.", "In PBEsol, Quantum ESPRESSO's energies for each area differ from VASP's by 1.1% on average, in 82 of our bare films.", "On average over the 319 of our bare ZrO2 films that had both, one-shot HSE06 differs from self-consistent HSE06 by 0.2% in the energy for each area, +0.05 eV (+0.6%) in the ionisation energy and +0.12 eV (+2.4%) in the gap."], "doubts": ["Some of these results are doubtful; see the notes after them."], "thickness_at_the_crystal's_density_nm": 1.51, "r²SCAN+rVV10_phase": "Of the 88 bonds that its middle has as cut, it has broken 3, and it has made 0 new. As vectors they lie 0.32 Å from the crystal's. The coordination there is 6.3. So it passes our marks. It is only metastable, as another film that was found lies 1.59 eV a cell (66 meV per cation) lower in r²SCAN+rVV10, at the same lattice. Of the 88 bonds that that one's middle has as cut, it has broken 16, and it has made 6 new. As vectors they lie 0.72 Å from the crystal's. The coordination there is 6.5. So it has left its phase, as it was cut. Of the compound's crystals that we calculated, each turned and strained to fit, the nearest to its middle is monoclinic (P2₁/c), with the atoms a root-mean-square 0.29 Å off, and the next is non-polar orthorhombic (Pbcn), at 0.32 Å. That is no close fit.", "energies": {"about": "The film's energy over that of its crystal, for the area of its two faces, so it's their mean.", "excess_energy_J_per_m2": {"r²SCAN+rVV10": 2.046, "r²SCAN": 1.764, "PBEsol": 1.659, "LDA": 1.953, "one-shot HSE06": 1.601, "HSE06": 1.597, "spread_as_percent_of_the_main_value": 22}, "the_compound's_usual_phase": "monoclinic (P2₁/c)", "the_film's_energy_over_that_phase's_crystal_meV_per_cation": {"r²SCAN+rVV10": 590.6, "r²SCAN": 530.9, "PBEsol": 502.8, "LDA": 570.0, "one-shot HSE06": 500.1, "HSE06": 499.6}, "its_own_crystal's_part_of_that_meV_per_cation": {"r²SCAN+rVV10": 21.0, "r²SCAN": 39.8, "PBEsol": 41.0, "LDA": 26.4, "one-shot HSE06": 54.5, "HSE06": 55.1}}, "r²SCAN+rVV10_stress": {"about": "The film's stress beyond its crystal's, as the mean of its two faces. It's positive where a face would shrink, and x is along the cell's first axis.", "excess_stress_N_per_m": {"xx": -1.9, "yy": 2.86, "xy": 0.15}}, "levels_eV": {"the_top's_vacuum_over_the_bottom's": {"r²SCAN+rVV10": -0.1, "r²SCAN": -0.1, "PBEsol": -0.09, "LDA": -0.1, "HSE06": -0.1}, "about_the_edges": "Against the vacuum beside each face. The film's own edges are its last filled and first empty levels, wherever in the film they lie. The crystal's edges are those of the bulk, placed by the mean potential at the middle layers' cations, so they leave out surface states and confinement.", "the_film's_own_edges": {"r²SCAN+rVV10": {"top": {"ionisation_energy": 8.05, "electron_affinity": 3.93}, "bottom": {"ionisation_energy": 8.15, "electron_affinity": 4.03}, "gap": 4.12}, "one-shot HSE06": {"top": {"ionisation_energy": 8.81, "electron_affinity": 3.44}, "bottom": {"ionisation_energy": 8.9, "electron_affinity": 3.54}, "gap": 5.36}, "HSE06": {"top": {"ionisation_energy": 8.82, "electron_affinity": 3.57}, "bottom": {"ionisation_energy": 8.92, "electron_affinity": 3.67}, "gap": 5.24}}, "the_crystal's_edges": {"r²SCAN+rVV10": {"top": {"ionisation_energy": 8.26, "electron_affinity": 3.9}, "bottom": {"ionisation_energy": 8.35, "electron_affinity": 4.0}, "gap": 4.35}, "one-shot HSE06": {"top": {"ionisation_energy": 9.01, "electron_affinity": 3.44}, "bottom": {"ionisation_energy": 9.11, "electron_affinity": 3.54}, "gap": 5.57}, "HSE06": {"top": {"ionisation_energy": 9.05, "electron_affinity": 3.57}, "bottom": {"ionisation_energy": 9.15, "electron_affinity": 3.67}, "gap": 5.48}}}, "r²SCAN+rVV10_structure": {"about": "Coordinations are Hoppe's effective ones, with their weighted bond lengths. An anion's charge is Bader's, with its hydrogens'. A face's anions are those down to 1.2 Å under its outer layer of cations.", "space_group_within_0.05_A": "P1", "its_cut_leaves_two_like_faces": true, "the_crystal": {"coordination": 6.8, "bond_A": 2.151, "bader_charge_e": 2.68, "anions": ["16 O on 3 cations at 2.12 Å, -1.34 e", "16 O on 4 cations at 2.19 Å, -1.35 e"]}, "layers_of_cations_from_the_top": {"coordination": [5.0, 6.6, 6.2, 6.4, 6.9, 5.0], "bond_A": [2.061, 2.153, 2.133, 2.136, 2.168, 2.061], "bader_charge_e": [2.6, 2.67, 2.68, 2.67, 2.68, 2.59]}, "spacings_between_them_A": [2.561, 2.508, 2.691, 2.472, 2.592], "their_changes_from_the_crystal's_percent": [-5.5, 7.9, -0.7, 6.3, -4.3], "each_face's_anions_and_any_foreign_ones_inside": {"top": ["4 O on 2 cations at 1.97 Å, -1.23 e", "1 O on 3 cations at 2.12 Å, -1.35 e", "2 O on 4 cations at 2.28 Å, -1.37 e"], "bottom": ["4 O on 2 cations at 1.97 Å, -1.23 e", "2 O on 3 cations at 2.13 Å, -1.35 e", "1 O on 4 cations at 2.24 Å, -1.38 e"]}, "cell_A": [[5.085, 0.0, 0.0], [0.0, 10.525, 0.0], [0.0, 0.0, 29.2]], "fractional_positions": {"O": "0.8879 0.3140 0.7606; 0.8715 0.5943 0.7551; 0.4527 0.0895 0.7538; 0.0136 0.8649 0.7506; 0.3786 0.3440 0.7005; 0.5182 0.8615 0.6871; 0.9512 0.1013 0.6853; 0.0515 0.5992 0.6727; 0.8925 0.3602 0.6707; 0.5548 0.6220 0.6682; 0.4567 0.1153 0.6613; 0.0195 0.8524 0.6612; 0.5169 0.3573 0.5990; 0.5037 0.8599 0.5941; 0.0205 0.1429 0.5941; 0.0242 0.3892 0.5868; 0.0214 0.6389 0.5848; 0.9790 0.9065 0.5795; 0.5212 0.6148 0.5794; 0.5489 0.1044 0.5749; 0.6195 0.4194 0.5131; 0.1104 0.8105 0.5084; 0.5951 0.9143 0.5073; 0.1005 0.3178 0.5055; 0.0800 0.0717 0.4930; 0.5853 0.1690 0.4889; 0.1200 0.5603 0.4884; 0.6175 0.6650 0.4867; 0.5757 0.3517 0.4234; 0.5026 0.8740 0.4202; 0.0023 0.8835 0.4156; 0.0085 0.6414 0.4120; 0.0032 0.1396 0.4119; 0.0519 0.3877 0.4046; 0.5126 0.6113 0.4013; 0.5165 0.1137 0.3995; 0.5155 0.3898 0.3370; 0.4303 0.8468 0.3341; 0.9319 0.6385 0.3304; 0.1162 0.1324 0.3280; 0.9368 0.8941 0.3270; 0.0152 0.3898 0.3120; 0.6202 0.1585 0.3047; 0.4130 0.6124 0.3008; 0.1146 0.9087 0.2438; 0.9360 0.6383 0.2428; 0.5370 0.3880 0.2423; 0.0914 0.1823 0.2394", "Zr": "0.0600 0.4495 0.7273; 0.6614 0.2120 0.7195; 0.2351 0.9783 0.7144; 0.8217 0.7391 0.7120; 0.2213 0.2627 0.6375; 0.2949 0.7282 0.6325; 0.7589 0.0028 0.6280; 0.7790 0.5143 0.6242; 0.7702 0.2529 0.5466; 0.7659 0.7647 0.5445; 0.2750 0.9886 0.5439; 0.2803 0.4824 0.5435; 0.2734 0.7315 0.4548; 0.7526 0.0188 0.4533; 0.7758 0.5047 0.4516; 0.2738 0.2420 0.4503; 0.7458 0.7711 0.3738; 0.2471 0.9826 0.3715; 0.7811 0.2587 0.3658; 0.2285 0.5211 0.3603; 0.1451 0.7560 0.2823; 0.3234 0.2784 0.2815; 0.7347 0.5136 0.2784; 0.9206 0.0506 0.2742"}}, "notes_on_the_results": {"doubts": ["Any faces with which it leaves its phase are passed over, so its faces needn't be those that it has at other thicknesses.", "It may be partway to the polar orthorhombic (Pca2₁) phase, whose crystal, turned and evenly strained, fits its middle better than its own does: the atoms are a root-mean-square 0.23 Å off, against 0.28.", "It lies on another cut of the crystal than the one that breaks the fewest bonds, on which it ended higher or left its phase. Like films may lie on either cut, and a difference between them can be mainly due to that.", "Though it passes our marks, it may lie between the polar and antipolar phases, so its energy and stress aren't counted as its faces' own.", "No barrier towards the lower film was calculated, so this one may only rest on a shoulder on the way there."]}, "run_times": ["a crystal's r²SCAN+rVV10 relaxation in VASP, with steps from PET-MAD, 10 runs (12 to 24 atoms): 274 to 1,537 s each on 16 vCPUs (AMD EPYC, Intel Xeon).", "a search of the faces with the learned potential PET-MAD, 4 runs (36 to 72 atoms): 247 to 497 s each on 16 vCPUs (AMD EPYC, Intel Xeon).", "a film's r²SCAN+rVV10 relaxation in VASP, with steps from PET-MAD, 15 runs (36 to 72 atoms): 351 to 2,112 s each on 16 vCPUs (AMD EPYC, Intel Xeon).", "relaxations with the learned potential PET-MAD, 11 runs (36 to 72 atoms): 45 to 111 s each on 8 vCPUs (AMD EPYC, Intel Xeon).", "a film's single points in VASP, in r²SCAN+rVV10, r²SCAN, PBEsol and the LDA, with Bader's charges by critic2 (72 atoms): 2,004 s on 16 vCPUs (AMD EPYC).", "a film's one-shot HSE06 single point in VASP, after one in r²SCAN+rVV10 (72 atoms): 948 s on 16 vCPUs (Intel Xeon).", "a film's HSE06 single point in VASP, after one in r²SCAN+rVV10 (72 atoms): 5,973 s on 32 vCPUs (AMD EPYC).", "a crystal's single points in VASP, in r²SCAN+rVV10, r²SCAN, PBEsol and the LDA, with Bader's charges by critic2, 3 runs (12 to 48 atoms): 179 to 764 s each on 16 vCPUs (AMD EPYC).", "a crystal's one-shot HSE06 single point in VASP, after one in r²SCAN+rVV10, 2 runs (24 to 48 atoms): 330 to 476 s each on 16 vCPUs (AMD EPYC).", "a crystal's HSE06 single point in VASP, after one in r²SCAN+rVV10, 3 runs (12 to 48 atoms): 1,148 to 4,087 s each on 32 vCPUs (AMD EPYC).", "a crystal's one-shot HSE06 single point in VASP, after one in r²SCAN+rVV10 (12 atoms): 197 s on 8 vCPUs (AMD EPYC).", "a crystal's r²SCAN+rVV10 relaxation in VASP, with steps from PET-MAD, 2 runs (12 atoms): 330 to 446 s each on 8 vCPUs (Intel Xeon)."]}